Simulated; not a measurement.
{"series": "Scattering at the faces of Rh (fcc), with a quarter of a further layer, on random sites", "what_changes": "the face", "about": "These values are gathered from the members' own records, and the series may have further members that aren't given here. A pair of members is compared in the methods that have both. The methods disagree on it if two put it in opposite orders, each by more than any stated margin, and it's otherwise too close to tell if one is within that margin. Signs are counted likewise. A percentage is null where the mean size is within the margin. Agreement between methods doesn't show that they're right.", "quantities": [{"quantity": "drift_lost", "methods_and_checks": ["Plane-wave PAW DFT in the DFT code gave the probabilities with which the face reflects each Bloch state at the Fermi level of a half-infinite crystal into each other one. Boltzmann's equation then gave what that costs a current along the face, with the crystal's own band velocities and one mean free path for all states. Nothing is fitted. Structures were relaxed in r²SCAN (with rVV10 under a sheet), in cells about 1 nm wide, but for steps and ordered layers. A learned potential first relaxed any defects and roughness, and annealed or melted any cover that was laid at random, which may have ordered. All methods share those structures. Faces and their endings were chosen by their geometry, and not by their energies. drift_lost is 0 for a face that keeps every electron's velocity along it, and 1 for a diffuse one, and it passes 1 where electrons are turned back. One minus it is the specularity that gives a thick film the same resistivity under Fuchs' boundary condition on this crystal's own Fermi surface. That isn't the one that the free-electron formula would fit, nor the share that keeps its wavevector. The added resistivity times the thickness is for one such face on a film that is much thicker than the mean free path, and doesn't depend on that path. Both are means over the current's directions in the face, unless one is named. A point defect's cross-section is the rise in drift_lost over the flat bare face's, times the area for each defect. The atoms are frozen. Left out are roughness on scales beyond the cell, any conduction by surface states or by a covering layer itself, collisions while an electron lingers at the face, and a thin film's own quantised bands. This method missed its lab check. The main method differed from 14 measured rises in resistivity of thin single-crystal films, of 6 elemental metals, by a factor of 1.8 on average (all too low), with a guessed roughness or cover and the other face diffuse. In the one magnet it was over fourfold too low. It differed from 12 measured effects of covering or roughening a face by a factor of 2.0 on average, and on differences between one metal's covers did hardly better than predicting none. Nearly all of those measurements are from one laboratory. No compound has a firm check. Earlier calculations of scattering at faces missed too. For adsorbates in eight small cells, a cutoff of 570 eV, a thicker slab and a denser self-consistent mesh each moved drift_lost by at most 1.5%, four times the summed k-points by at most 3% (but one bare face's by 7%), and a deeper and finer relaxation by at most 6%. Cells 1.5 times as wide moved it by at most 3% for four rough faces and by +13% for an oxidised one, and raised four lone adsorbates' cross-sections by 0 to 23%. A smearing of 0.2 eV can itself change a face's reflections. Quantum wave packets, in tight-binding models fitted to DFT, were run on wide unrelaxed films 4 to 10 nm thick, with a lifetime of 15 fs. Their rise over the bulk's resistivity was the following multiple of this model's for the same finite film: 1.07 to 1.4 for rough Cu(111) and Cu(100), 1.4 to 1.6 for rough Rh(111), 1.6 to 2.4 for rough Mo(100), 0.8 to 0.9 for flat Cu(111), 1.2 to 1.3 for flat Rh(111), and 1.6 to 1.9 for flat Mo(100). On flat Cu(100) they gave a rise of 2 to 4%, where this model gives under 0.5%."], "members": [{"member": "Rh(111)", "note": "A whole layer of the conductor is 2.19 Å thick.", "r²SCAN": 0.878, "PBEsol": 0.868, "LAK": 0.905}, {"member": "Rh(100)", "note": "A whole layer of the conductor is 1.9 Å thick.", "r²SCAN": 0.771, "PBEsol": 0.751, "LAK": 0.79}], "agreement": {"margin": 0.02, "all methods": {"on_each_member's_sign": {"agree": 2, "disagree": 0}, "on_each_pair's_order": {"agree": 1, "disagree": 0}}, "PBEsol against r²SCAN": {"on_each_member's_sign": {"agree": 2, "disagree": 0}, "on_each_pair's_order": {"agree": 1, "disagree": 0}, "mean_difference": -0.015, "mean_absolute_difference_as_percent_of_the_mean_size": 1.8, "mean_absolute_difference_in_changes_between_members_as_percent_of_their_mean_size": 9.3}, "LAK against r²SCAN": {"on_each_member's_sign": {"agree": 2, "disagree": 0}, "on_each_pair's_order": {"agree": 1, "disagree": 0}, "mean_difference": 0.023, "mean_absolute_difference_as_percent_of_the_mean_size": 2.8, "mean_absolute_difference_in_changes_between_members_as_percent_of_their_mean_size": 7.5}}}, {"quantity": "one face's added resistivity times the film's thickness, in µΩ cm nm", "methods_and_checks": ["Plane-wave PAW DFT in the DFT code gave the probabilities with which the face reflects each Bloch state at the Fermi level of a half-infinite crystal into each other one. Boltzmann's equation then gave what that costs a current along the face, with the crystal's own band velocities and one mean free path for all states. Nothing is fitted. Structures were relaxed in r²SCAN (with rVV10 under a sheet), in cells about 1 nm wide, but for steps and ordered layers. A learned potential first relaxed any defects and roughness, and annealed or melted any cover that was laid at random, which may have ordered. All methods share those structures. Faces and their endings were chosen by their geometry, and not by their energies. drift_lost is 0 for a face that keeps every electron's velocity along it, and 1 for a diffuse one, and it passes 1 where electrons are turned back. One minus it is the specularity that gives a thick film the same resistivity under Fuchs' boundary condition on this crystal's own Fermi surface. That isn't the one that the free-electron formula would fit, nor the share that keeps its wavevector. The added resistivity times the thickness is for one such face on a film that is much thicker than the mean free path, and doesn't depend on that path. Both are means over the current's directions in the face, unless one is named. A point defect's cross-section is the rise in drift_lost over the flat bare face's, times the area for each defect. The atoms are frozen. Left out are roughness on scales beyond the cell, any conduction by surface states or by a covering layer itself, collisions while an electron lingers at the face, and a thin film's own quantised bands. This method missed its lab check. The main method differed from 14 measured rises in resistivity of thin single-crystal films, of 6 elemental metals, by a factor of 1.8 on average (all too low), with a guessed roughness or cover and the other face diffuse. In the one magnet it was over fourfold too low. It differed from 12 measured effects of covering or roughening a face by a factor of 2.0 on average, and on differences between one metal's covers did hardly better than predicting none. Nearly all of those measurements are from one laboratory. No compound has a firm check. Earlier calculations of scattering at faces missed too. For adsorbates in eight small cells, a cutoff of 570 eV, a thicker slab and a denser self-consistent mesh each moved drift_lost by at most 1.5%, four times the summed k-points by at most 3% (but one bare face's by 7%), and a deeper and finer relaxation by at most 6%. Cells 1.5 times as wide moved it by at most 3% for four rough faces and by +13% for an oxidised one, and raised four lone adsorbates' cross-sections by 0 to 23%. A smearing of 0.2 eV can itself change a face's reflections. Quantum wave packets, in tight-binding models fitted to DFT, were run on wide unrelaxed films 4 to 10 nm thick, with a lifetime of 15 fs. Their rise over the bulk's resistivity was the following multiple of this model's for the same finite film: 1.07 to 1.4 for rough Cu(111) and Cu(100), 1.4 to 1.6 for rough Rh(111), 1.6 to 2.4 for rough Mo(100), 0.8 to 0.9 for flat Cu(111), 1.2 to 1.3 for flat Rh(111), and 1.6 to 1.9 for flat Mo(100). On flat Cu(100) they gave a rise of 2 to 4%, where this model gives under 0.5%."], "members": [{"member": "Rh(111)", "note": "A whole layer of the conductor is 2.19 Å thick.", "r²SCAN": 4.56, "PBEsol": 4.53, "LAK": 4.68}, {"member": "Rh(100)", "note": "A whole layer of the conductor is 1.9 Å thick.", "r²SCAN": 5.13, "PBEsol": 5.04, "LAK": 5.22}], "agreement": {"margin": 0.3, "all methods": {"on_each_member's_sign": {"agree": 2, "disagree": 0}, "on_each_pair's_order": {"agree": 1, "disagree": 0}}, "PBEsol against r²SCAN": {"on_each_member's_sign": {"agree": 2, "disagree": 0}, "on_each_pair's_order": {"agree": 1, "disagree": 0}, "mean_difference": -0.06, "mean_absolute_difference_as_percent_of_the_mean_size": 1.2, "mean_absolute_difference_in_changes_between_members_as_percent_of_their_mean_size": 10.5}, "LAK against r²SCAN": {"on_each_member's_sign": {"agree": 2, "disagree": 0}, "on_each_pair's_order": {"agree": 1, "disagree": 0}, "mean_difference": 0.105, "mean_absolute_difference_as_percent_of_the_mean_size": 2.2, "mean_absolute_difference_in_changes_between_members_as_percent_of_their_mean_size": 5.3}}}]}